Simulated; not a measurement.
{"formula": "Y2Pd2Si", "space_group": "C2/c", "property": "plasma frequency and Fermi velocity", "method": {"name": "r²SCAN", "program": "The DFT code and BoltzTraP2 26.3.1", "known_error": "In our tests on 28 metals, its plasma frequencies missed the measured ones by 13% in the median and were mostly too high, most of all in the magnets Fe and FeSn, at 1.7 and 2.6 times the measured."}, "notes": ["BoltzTraP2 interpolated the bands from 793 irreducible k-points. The sums over the Fermi surface are at 300 K, without spin–orbit coupling. The plasma frequency is Drude's, unscreened. All electrons are taken to have one mean free path λ, which isn't calculated. Correlations that make electrons heavier are left out."], "structure": {"cell": {"a": 9.534, "b": 5.906, "c": 7.444, "beta": 108.34}, "sites": [["Y", "8f", 0.1582, 0.1165, 0.1547], ["Pd", "8f", 0.1177, 0.378, 0.4771], ["Si", "4e", 0, 0.6975, 0.25]], "relaxed_in": "r²SCAN", "starting_structure": "a calculated one from the Alexandria database"}, "values": {"plasma_frequency_eV": 2.0, "rms_fermi_velocity_1e5_m_per_s": 2.85, "resistivity_times_mean_free_path_1e-16_ohm_m2": 37.1, "lowest_plasma_frequency_eV": 1.91, "highest_plasma_frequency_eV": 2.15, "resistivity_times_mean_free_path_along_best_axis_1e-16_ohm_m2": 33.6, "resistivity_times_mean_free_path_along_worst_axis_1e-16_ohm_m2": 40.2}, "ground_state": {"method": "r²SCAN", "program": "dft", "energy_above_hull_meV_per_atom": 74, "magnetic_order": "none"}, "notes_on_the_results": {"notes": ["The plasma frequency is 2.15 eV at 20° from [10−1], 1.95 along b and 1.91 at 5° from [101], with a root mean square of 2.00. On their own k-mesh, these sums have 0.38 states per eV and atom at the Fermi level.", "The resistivity times λ is 33.6 × 10⁻¹⁶ Ω m² at 14° from [10−1], 38.1 along b and 40.2 along [101], with a harmonic mean of 37.1."]}, "run_times": {"this_property": ["r²SCAN single point with band energies, 5 runs (10 atoms, 240 k-points): from 10 s (bands at 320 k-points) to 36 s (bands at 793 k-points) on 16 vCPUs, summing to 94 s.", "BoltzTraP2, band interpolation and Boltzmann transport, 3 runs (10 atoms, 5 bands): from 2 s (114 irreducible k-points) to 4 s (793 irreducible k-points) on 4 vCPUs (AMD EPYC), summing to 8 s.", "Together these used 26 vCPU-minutes."]}}